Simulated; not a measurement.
{"formula": "SrIr2O6", "space_group": "P-31m", "property": "magnetocrystalline anisotropy and orbital moments", "method": {"name": "r²SCAN with spin–orbit coupling, in the projected form, by second variation, without the spins' canting", "program": "dft", "known_error": "Our tests hardly cover such a crystal, and so don't give its error. r²SCAN has no unique form for spins that can tilt. On 60 random magnets with small cells, in the DFT code but with older PAW data and coarser k-meshes, the spin–orbit part in its multicollinear form, which we trust less, differed from the projected form's by a median of 21%, and had the other sign for 6."}, "notes": ["These values belong to the calculated collinear order, which may well not be the real one, and another order would have others.", "With so heavy an element, second variation can be a third off a self-consistent result.", "With 4d and 5d ions we have set three insulators against measurements, whose sizes are uncertain by a factor of two or three. For SrRu₂O₆ and NaOsO₃ r²SCAN gave the measured easy axis, but a smaller size, by up to about five times, or fifteen with canting left out. For (NH₄)₂ReF₆, with rubidium standing in for its ammonium, it gave about twice the size that a powder's susceptibility suggests, and the other sign.", "The anisotropy is for 0 K, and includes the dipolar energy. We haven't tested the orbital moments against measurements.", "The remaining notes are on the crystal's structure and ground state.", "The ground state's two gaps alone don't show whether spin–orbit coupling has inverted the bands.", "With spin–orbit coupling a gap in r²SCAN is usually too narrow, unless the bands are inverted, so it needn't be nearer the real one than the gap without.", "The magnetic orders were compared without spin–orbit coupling, which is strong on Ir, and can change which is lowest.", "r²SCAN can choose the wrong magnetic order, or give one to a crystal that really has none."], "caution": "The crystal's structure or ground state is in some doubt; see the notes after the results.", "structure": {"cell": {"a": 5.246, "c": 5.305}, "sites": [["Sr", "1a", 0, 0, 0], ["Ir", "2d", "1/3", "2/3", 0.5], ["O", "6k", 0.3708, 0, 0.3025]], "relaxed_in": "r²SCAN", "starting_structure": "a calculated one, made by putting other elements into a structure from the Materials Project or the Crystallography Open Database and relaxing it with the learned potential PET-OMat"}, "values": {"anisotropy_constant_MJ_per_m3": 7.25, "anisotropy_energy_meV_per_magnetic_atom": 2.9, "easy_axis": "[210]", "hard_axis": "[0 1 −0.59]", "direction_is_clear_of_the_known_error": null, "orbital_moments_μB": {"spins along [210]": {"Ir": 0.144, "O": 0.021}, "spins along [0 0.60 1]": {"Ir": 0.062, "O": 0.027}}}, "ground_state": {"method": "r²SCAN", "program": "dft", "energy_above_hull_meV_per_atom": 13, "magnetic_order": "antiferromagnetic", "kind_of_order_is_decided_in_this_method": false}, "notes_on_the_results": {"notes": ["These values may be far off, even in sign, since it is an insulator whose Ir has a d orbital of the minority spin that is 80% full.", "In the calculated order, spins are opposed in 1/3 of the Ir–Ir pairs at 3.03 Å. The real crystal's pattern can be another.", "Spin–orbit coupling is added to the collinear state by second variation. In r²SCAN the spin moments within atomic spheres are Ir ±0.73; O ±0.25 and 0.00 μB. Without spin–orbit coupling, and on a rough k-mesh, the gap is about 0.4 eV.", "The easiest direction comes out as [210]. Spins along [0 0.60 1] cost 2.86 meV per magnetic atom more, and along [0 1 −0.59], the hardest, 46.48. The barrier between the first two is K = 7.25 MJ/m³. The order has less symmetry than the crystal, and this is for the domain whose spins are reversed by the shortest step along [110] and kept by that along b.", "In meV per magnetic atom, the energy along [0 0.60 1] less that along [210] is made of +2.88 from spin–orbit coupling in second variation and −0.01 from the dipolar fields between the atoms (without a sample's shape). Half the change in each element's spin–orbit energy is Sr −0.06, Ir +3.62, O +0.01. That splits what two elements cause together equally between them, and would add up to the first part if second order were exact.", "Orbital moments are means over a site's atoms, projected on orthogonalised (Löwdin) atomic orbitals, in second variation, and positive where parallel to the atom's spin.", "The dipolar part is summed over the spin density of the run without spin–orbit coupling. It leaves out each atom's field on itself, taking an atom to be all the points that lie nearest to it. With touching spheres as the atoms, it would be −0.02 meV per magnetic atom, in place of −0.01.", "In its projected form, r²SCAN sees the spin density only along the direction that is being tested, so a tilt of the spins away from that direction has no exchange field. Symmetry lets the spins cant when they lie along some of these directions. The projected form leaves out the energy of that canting, which can exceed the whole anisotropy, and reverse its sign. Second variation in the multicollinear form, which includes canting but can also give an ion a false anisotropy, above all one of spin ½, would make the whole energy along [0 0.60 1] less that along [210] −1.12 meV per magnetic atom, in place of +2.86, and [0 0.63 1] the easiest direction.", "The finest k-mesh has 512 points, with a smearing of 0.05 eV. The directions are compared by their free energies at that smearing. The PAW data and the cutoff, of 627 eV, are the defaults of the DFT code.", "The remaining notes are on the crystal's structure and ground state.", "The magnetic order is undecided, since the states that were compared may fill their orbitals differently.", "In its magnetic order, a distortion strains the crystal by up to 1.7% and shifts atoms by up to 0.04 Å, which is averaged out in the structure that is given.", "Without a U, the gap in r²SCAN of a compound with moments on an open d shell can be several times too narrow.", "By the formula's charges, its Ir has four 5d electrons, and in an octahedron spin–orbit coupling usually leaves such an ion with no moment (J = 0). So the real crystal may well have no moments on Ir, and no order of them. In our tests K₂OsBr₆ and Ba₂YIrO₆ kept their moments even with the coupling, though both are really non-magnetic (Warzanowski et al., doi:10.1103/PhysRevB.108.125120, 2023; and Hammerath et al., arXiv:1707.06027, 2017)."]}, "run_times": {"this_property": ["r²SCAN single point (18 atoms, 64 k-points, spin-polarised): 26 s on 4 vCPUs (Intel Xeon).", "NumPy and SciPy, dipolar sum over the spin density: 10 s on 4 vCPUs (Intel Xeon).", "r²SCAN single point with force-theorem magnetic anisotropy, continued from the converged state, 3 runs (18 atoms, 64 k-points, spin-polarised): from 91 s to 5.3 min (512-point k-mesh for the non-self-consistent bands) on 4 vCPUs (Intel Xeon), summing to 11 min.", "Together these used 48 vCPU-minutes."]}}